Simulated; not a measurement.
{"material": "Ni(111) on La₂SiO₅(−101) (X1 oxyorthosilicate structure)", "family": "metal films on oxides and halides", "design": {"metal": "Ni(111)", "substrate": "La2SiO5(-101)"}, "interface": "Ni(111) on La₂SiO₅(−101) (X1 oxyorthosilicate structure)", "metal_structure": "fcc", "model": "A clean film on a clean face, at 0 K. It is strained to a common cell with at least six of its atoms to a layer, and never to a smaller one or a multiple of that, even where the two lattices match, so it usually meets the face at many different sites. The work of adhesion is the work to part them, or twice the metal's surface energy if that is less. The contact angle follows from it by the Young–Dupré equation.", "method": "r²SCAN+rVV10 with PAW at 450 eV, in the DFT code. The learned potential PET-MAD searched for the face's reconstruction and the film's placing, and DFT relaxed the lowest that it found, with the ceramic's lower half held and the film's outer layers rigid. There is no dipole correction. Each material's crystal and surface energy, and an insulator's band edges, were calculated once beforehand, and aren't among this design's timed runs.", "check_against_measurements": {"summary": "The work of adhesion was compared with published wetting, mostly read at second hand (Harding 1970, Ogino 1973, Li 1992, Gladkikh 2015, and others). Nearly all is of liquid drops, whose works were divided by 0.78, the median ratio of the liquids' measured tensions to the calculated surface energies. On 46 pairs, changes were 0.73 J/m² off, against 0.84 for predicting none, but changes of substrate alone were no better than predicting none, and Fe, Co and Ni on silica came out about 1 J/m² too low. So the least change is supported only for a change of metal. A single contact angle, fitted to all pairs, does better, at 0.60. Pairs that reacted in the laboratory were left out, though some are allowed here, such as Ti on MgO. The angle was not scored, and the height and the barrier are unchecked. Three pairs that were found later, on Y₂O₃ and BaTiO₃, were missed by 0.4 to 0.6 J/m², and leave those figures nearly as they are. Only 16 of the listed crystals were compared, so the rest are unchecked, as are films of Sb, Bi and compounds.", "properties": {"work of adhesion": {"bar": "missed, with an error in a change of 0.73 J/m² where at most 0.45 was allowed, and 73% of signs right where 80% were needed", "least_change_taken_as_resolved": "0.8 J/m²"}}, "failed": {"a work of adhesion's change between two substrates": "an error in a change of 0.68 J/m², against a bar of 0.45 and 0.60 for predicting no change"}}, "warnings": ["The pair was screened for reactions by a potential with no spin, which can miss this metal's."], "work_of_adhesion_J_per_m2": 1.18, "work_to_part_J_per_m2": 1.18, "work_to_part_before_sides_relax_J_per_m2": 1.5, "work_to_part_by_PET_MAD_J_per_m2": 0.85, "given_back_as_sides_relax_J_per_m2": {"film": 0.16, "ceramic": 0.16}, "contact_angle_degrees": 122, "metal_surface_energy_J_per_m2": 2.47, "ceramic_surface_energy_mean_of_both_faces_J_per_m2": 0.92, "first_layer_above_highest_ceramic_atom_angstrom": 1.65, "first_layer_to_nearest_ceramic_atom": {"Ni–O": {"least_angstrom": 1.96, "mean_angstrom": 2.63, "film_atoms": 27, "film_atoms_near_the_least": 11, "near_means_within_angstrom": 0.35}, "Ni–La": {"least_angstrom": 2.78, "mean_angstrom": 3.34, "film_atoms": 27, "film_atoms_near_the_least": 6, "near_means_within_angstrom": 0.35}, "Ni–Si": {"least_angstrom": 2.99, "mean_angstrom": 3.77, "film_atoms": 27, "film_atoms_near_the_least": 7, "near_means_within_angstrom": 0.35}}, "in_the_top_angstrom_of_a_cell_of_the_bare_face": "5 O and 2 La", "area_angstrom2": 144.9, "film_principal_strains": [0.0485, -0.0166], "angle_as_laid_between_film_shortest_in_plane_bond_and_face_shortest_repeat_degrees": 0.0, "k_mesh": [4, 2, 1], "electron_barrier_with_HSE06_edges_eV": 2.83, "ceramic_HSE06_gap_on_its_mesh_eV": 6.28, "barrier_range_over_the_middle_atoms_eV": 0.35, "barrier_definition": "The bulk's HSE06 conduction edge, lined up on the electrostatic potential at the slab's middle atoms, less the slab's r²SCAN+rVV10 Fermi level. The range is the span of those atoms' line-ups. That span is between single sites of a thin, relaxed slab, and isn't the mean's error. In 173 test designs the innermost atoms alone moved the mean by at most about 0.25 eV.", "bulk_HSE06_and_r2SCAN_edges_seconds_on_16_CPUs": 377, "crystals": ["La₂SiO₅ is indexed in P21/c, with a = 9.288 Å, b = 7.463 Å, c = 7.031 Å, β = 108.5°, as DFT relaxed it. It started from the Materials Project's entry mp-5152, which PET-MAD relaxed first."], "structure_relaxed_by_PET_MAD": {"cell_angstrom": [[0.0, 7.463, 0.0], [-19.409, 0.0, 0.0], [0.0, 0.0, 30.384]], "elements": ["O", "O", "O", "O", "O", "O", "O", "O", "O", "O", "La", "La", "La", "La", "Si", "Si", "Si", "Si", "La", "La", "La", "La", "O", "O", "O", "O", "O", "O", "O", "O", "O", "O", "O", "O", "O", "O", "O", "O", "O", "O", "O", "O", "La", "La", "La", "La", "Si", "Si", "Si", "Si", "La", "La", "La", "La", "O", "O", "O", "O", "O", "O", "O", "O", "O", "O", "O", "O", "O", "O", "O", "O", "O", "O", "O", "O", "La", "La", "La", "La", "Si", "Si", "Si", "Si", "La", "La", "La", "La", "O", "O", "O", "O", "O", "O", "O", "O", "O", "O", "O", "O", "O", "O", "O", "O", "O", "O", "O", "O", "La", "La", "La", "La", "Si", "Si", "Si", "Si", "La", "La", "La", "La", "O", "O", "O", "O", "O", "O", "O", "O", "O", "O", "Ni", "Ni", "Ni", "Ni", "Ni", "Ni", "Ni", "Ni", "Ni", "Ni", "Ni", "Ni", "Ni", "Ni", "Ni", "Ni", "Ni", "Ni", "Ni", "Ni", "Ni", "Ni", "Ni", "Ni", "Ni", "Ni", "Ni", "Ni", "Ni", "Ni", "Ni", "Ni", "Ni", "Ni", "Ni", "Ni", "Ni", "Ni", "Ni", "Ni", "Ni", "Ni", "Ni", "Ni", "Ni", "Ni", "Ni", "Ni", "Ni", "Ni", "Ni", "Ni", "Ni", "Ni", "Ni", "Ni", "Ni", "Ni", "Ni", "Ni", "Ni", "Ni", "Ni", "Ni", "Ni", "Ni", "Ni", "Ni", "Ni", "Ni", "Ni", "Ni", "Ni", "Ni", "Ni", "Ni", "Ni", "Ni", "Ni", "Ni", "Ni", "Ni", "Ni", "Ni", "Ni", "Ni", "Ni", "Ni", "Ni", "Ni", "Ni", "Ni", "Ni", "Ni", "Ni", "Ni", "Ni", "Ni", "Ni", "Ni", "Ni", "Ni", "Ni", "Ni", "Ni", "Ni", "Ni", "Ni"], "positions_angstrom": [[-1.15, 0.616, 5.5], [-10.854, 0.616, 5.5], [-4.599, 3.894, 5.762], [-14.304, 3.894, 5.762], [-7.136, 2.738, 5.928], [-16.841, 2.738, 5.928], [-2.465, 5.598, 6.047], [-12.169, 5.598, 6.047], [-7.154, 6.542, 6.165], [-16.858, 6.542, 6.165], [-2.511, 2.685, 6.361], [-12.216, 2.685, 6.361], [-8.574, 0.905, 6.425], [-18.278, 0.905, 6.425], [-1.699, 6.926, 6.542], [-11.404, 6.926, 6.542], [-5.698, 3.066, 6.633], [-15.403, 3.066, 6.633], [-8.412, 4.7, 6.858], [-18.116, 4.7, 6.858], [-4.842, 6.151, 6.825], [-14.547, 6.151, 6.825], [-0.263, 2.878, 7.126], [-9.968, 2.878, 7.126], [-4.922, 1.775, 7.206], [-14.626, 1.775, 7.206], [-0.341, 6.518, 7.402], [-10.046, 6.518, 7.402], [-2.771, 0.322, 7.454], [-12.476, 0.322, 7.454], [-6.142, 4.211, 7.765], [-15.847, 4.211, 7.765], [-2.663, 3.203, 8.635], [-12.368, 3.203, 8.635], [-6.057, 7.144, 8.937], [-15.762, 7.144, 8.937], [-8.469, 0.986, 8.927], [-18.174, 0.986, 8.927], [-3.936, 5.603, 9.116], [-13.64, 5.603, 9.116], [-8.627, 4.664, 9.195], [-18.332, 4.664, 9.195], [-3.975, 1.092, 9.443], [-13.679, 1.092, 9.443], [-0.358, 2.798, 9.576], [-10.063, 2.798, 9.576], [-3.194, 4.318, 9.734], [-12.899, 4.318, 9.734], [-7.126, 0.577, 9.789], [-16.83, 0.577, 9.789], [-0.274, 6.537, 9.946], [-9.979, 6.537, 9.946], [-6.35, 4.889, 10.086], [-16.055, 4.889, 10.086], [-1.666, 0.945, 10.34], [-11.371, 0.945, 10.34], [-6.379, 1.868, 10.385], [-16.083, 1.868, 10.385], [-1.83, 4.703, 10.556], [-11.535, 4.703, 10.556], [-4.241, 3.455, 10.637], [-13.946, 3.455, 10.637], [-7.688, 6.955, 10.896], [-17.392, 6.955, 10.896], [-4.132, 0.535, 11.838], [-13.823, 0.505, 11.863], [-7.564, 4.017, 12.104], [-17.259, 3.993, 12.131], [-0.255, 2.755, 12.14], [-9.958, 2.747, 12.189], [-5.456, 5.654, 12.34], [-15.13, 5.608, 12.357], [-0.401, 6.527, 12.39], [-10.131, 6.511, 12.407], [-5.431, 2.594, 12.671], [-15.137, 2.572, 12.683], [-1.828, 0.95, 12.749], [-11.53, 0.934, 12.794], [-4.668, 6.909, 12.948], [-14.375, 6.883, 12.973], [-8.601, 3.147, 13.016], [-18.326, 3.124, 13.012], [-1.746, 4.688, 13.126], [-11.472, 4.652, 13.178], [-7.85, 6.38, 13.271], [-17.566, 6.351, 13.274], [-3.126, 2.807, 13.528], [-12.872, 2.77, 13.583], [-7.831, 1.882, 13.64], [-17.62, 1.823, 13.638], [-3.313, 6.478, 13.75], [-13.029, 6.488, 13.825], [-5.651, 0.326, 13.913], [-15.428, 0.286, 13.875], [-9.147, 4.258, 14.108], [-18.892, 4.23, 14.094], [-5.548, 3.242, 14.964], [-15.337, 3.16, 14.993], [-8.962, 7.213, 15.28], [-18.766, 7.177, 15.403], [-1.77, 0.925, 15.272], [-11.391, 1.008, 15.386], [-6.797, 5.657, 15.482], [-16.64, 5.572, 15.456], [-1.872, 4.777, 15.552], [-11.607, 4.629, 15.591], [-6.854, 1.184, 16.01], [-16.668, 1.109, 15.978], [-3.194, 2.852, 15.958], [-13.013, 2.772, 16.065], [-6.041, 4.368, 16.043], [-15.888, 4.289, 16.042], [-0.462, 0.604, 16.187], [-10.039, 0.568, 16.189], [-3.315, 6.612, 16.297], [-12.964, 6.511, 16.384], [-9.318, 4.753, 16.441], [-19.091, 4.74, 16.449], [-4.584, 1.145, 16.85], [-14.48, 0.938, 16.811], [-9.24, 1.839, 16.829], [-19.256, 1.967, 16.787], [-4.641, 4.706, 16.83], [-14.53, 4.645, 16.882], [-7.071, 3.498, 16.964], [-16.989, 3.41, 16.892], [-1.077, 7.046, 17.344], [-10.605, 6.803, 17.143], [-6.471, 5.856, 19.018], [-6.472, 8.292, 19.027], [-8.533, 7.189, 19.024], [-10.75, 6.208, 18.952], [-6.596, 10.807, 18.853], [-8.751, 9.633, 18.799], [-10.88, 8.692, 19.059], [-12.916, 7.518, 19.088], [-15.078, 6.442, 19.03], [-8.64, 12.223, 19.1], [-10.802, 11.136, 18.988], [-12.901, 10.044, 19.045], [-14.935, 8.826, 18.665], [-17.178, 7.868, 18.979], [-19.345, 6.731, 18.952], [-12.854, 12.516, 19.059], [-14.945, 11.478, 18.847], [-17.136, 10.429, 18.804], [-19.327, 9.321, 18.805], [-21.504, 8.06, 18.926], [-4.284, 6.89, 19.078], [-17.24, 12.891, 19.016], [-19.408, 11.725, 19.093], [-21.561, 10.553, 18.954], [-4.314, 9.255, 18.689], [-21.563, 12.97, 19.042], [-4.338, 11.905, 18.791], [-5.011, 5.627, 20.931], [-5.034, 8.171, 20.942], [-7.175, 7.048, 20.965], [-9.347, 5.972, 20.968], [-5.042, 10.601, 20.768], [-7.227, 9.558, 20.879], [-9.347, 8.44, 20.919], [-11.498, 7.35, 20.973], [-13.662, 6.258, 20.985], [-7.157, 12.006, 20.947], [-9.336, 10.89, 20.916], [-11.513, 9.853, 20.98], [-13.694, 8.761, 20.935], [-15.816, 7.648, 20.918], [-17.992, 6.562, 20.919], [-11.467, 12.344, 20.937], [-13.668, 11.24, 20.954], [-15.777, 10.091, 20.764], [-17.971, 9.072, 20.862], [-20.112, 7.943, 20.917], [-22.262, 6.797, 20.957], [-15.797, 12.58, 20.919], [-17.933, 11.496, 20.927], [-20.135, 10.372, 20.919], [-22.313, 9.255, 20.838], [-20.137, 12.905, 20.98], [-22.322, 11.744, 20.901], [-3.603, 5.526, 22.883], [-3.603, 8.013, 22.883], [-5.759, 6.908, 22.883], [-7.916, 5.802, 22.883], [-3.603, 10.501, 22.883], [-5.759, 9.395, 22.883], [-7.916, 8.29, 22.883], [-10.072, 7.184, 22.883], [-12.229, 6.078, 22.883], [-5.759, 11.883, 22.883], [-7.916, 10.777, 22.883], [-10.072, 9.672, 22.883], [-12.229, 8.566, 22.883], [-14.386, 7.46, 22.883], [-16.542, 6.355, 22.883], [-10.072, 12.159, 22.883], [-12.229, 11.054, 22.883], [-14.386, 9.948, 22.883], [-16.542, 8.842, 22.883], [-18.699, 7.737, 22.883], [-20.855, 6.631, 22.883], [-14.386, 12.436, 22.883], [-16.542, 11.33, 22.883], [-18.699, 10.224, 22.883], [-20.855, 9.119, 22.883], [-18.699, 12.712, 22.883], [-20.855, 11.606, 22.883], [-6.478, 5.71, 24.884], [-6.478, 8.198, 24.884], [-8.635, 7.092, 24.884], [-10.791, 5.986, 24.884], [-6.478, 10.685, 24.884], [-8.635, 9.58, 24.884], [-10.791, 8.474, 24.884], [-12.948, 7.368, 24.884], [-15.104, 6.263, 24.884], [-8.635, 12.067, 24.884], [-10.791, 10.962, 24.884], [-12.948, 9.856, 24.884], [-15.104, 8.75, 24.884], [-17.261, 7.645, 24.884], [-19.418, 6.539, 24.884], [-12.948, 12.344, 24.884], [-15.104, 11.238, 24.884], [-17.261, 10.132, 24.884], [-19.418, 9.027, 24.884], [-21.574, 7.921, 24.884], [-4.321, 6.816, 24.884], [-17.261, 12.62, 24.884], [-19.418, 11.514, 24.884], [-21.574, 10.409, 24.884], [-4.321, 9.303, 24.884], [-21.574, 12.896, 24.884], [-4.321, 11.791, 24.884]]}, "structure_relaxed_by_DFT": {"cell_angstrom": [[0.0, 7.463, 0.0], [-19.409, 0.0, 0.0], [0.0, 0.0, 30.384]], "elements": ["O", "O", "O", "O", "O", "O", "O", "O", "O", "O", "La", "La", "La", "La", "Si", "Si", "Si", "Si", "La", "La", "La", "La", "O", "O", "O", "O", "O", "O", "O", "O", "O", "O", "O", "O", "O", "O", "O", "O", "O", "O", "O", "O", "La", "La", "La", "La", "Si", "Si", "Si", "Si", "La", "La", "La", "La", "O", "O", "O", "O", "O", "O", "O", "O", "O", "O", "O", "O", "O", "O", "O", "O", "O", "O", "O", "O", "La", "La", "La", "La", "Si", "Si", "Si", "Si", "La", "La", "La", "La", "O", "O", "O", "O", "O", "O", "O", "O", "O", "O", "O", "O", "O", "O", "O", "O", "O", "O", "O", "O", "La", "La", "La", "La", "Si", "Si", "Si", "Si", "La", "La", "La", "La", "O", "O", "O", "O", "O", "O", "O", "O", "O", "O", "Ni", "Ni", "Ni", "Ni", "Ni", "Ni", "Ni", "Ni", "Ni", "Ni", "Ni", "Ni", "Ni", "Ni", "Ni", "Ni", "Ni", "Ni", "Ni", "Ni", "Ni", "Ni", "Ni", "Ni", "Ni", "Ni", "Ni", "Ni", "Ni", "Ni", "Ni", "Ni", "Ni", "Ni", "Ni", "Ni", "Ni", "Ni", "Ni", "Ni", "Ni", "Ni", "Ni", "Ni", "Ni", "Ni", "Ni", "Ni", "Ni", "Ni", "Ni", "Ni", "Ni", "Ni", "Ni", "Ni", "Ni", "Ni", "Ni", "Ni", "Ni", "Ni", "Ni", "Ni", "Ni", "Ni", "Ni", "Ni", "Ni", "Ni", "Ni", "Ni", "Ni", "Ni", "Ni", "Ni", "Ni", "Ni", "Ni", "Ni", "Ni", "Ni", "Ni", "Ni", "Ni", "Ni", "Ni", "Ni", "Ni", "Ni", "Ni", "Ni", "Ni", "Ni", "Ni", "Ni", "Ni", "Ni", "Ni", "Ni", "Ni", "Ni", "Ni", "Ni", "Ni", "Ni", "Ni", "Ni"], "positions_angstrom": [[-1.15, 0.616, 5.5], [-10.854, 0.616, 5.5], [-4.599, 3.894, 5.762], [-14.304, 3.894, 5.762], [-7.136, 2.738, 5.928], [-16.841, 2.738, 5.928], [-2.465, 5.598, 6.047], [-12.169, 5.598, 6.047], [-7.154, 6.542, 6.165], [-16.858, 6.542, 6.165], [-2.511, 2.685, 6.361], [-12.216, 2.685, 6.361], [-8.574, 0.905, 6.425], [-18.278, 0.905, 6.425], [-1.699, 6.926, 6.542], [-11.404, 6.926, 6.542], [-5.698, 3.066, 6.633], [-15.403, 3.066, 6.633], [-8.412, 4.7, 6.858], [-18.116, 4.7, 6.858], [-4.842, 6.151, 6.825], [-14.547, 6.151, 6.825], [-0.263, 2.878, 7.126], [-9.968, 2.878, 7.126], [-4.922, 1.775, 7.206], [-14.626, 1.775, 7.206], [-0.341, 6.518, 7.402], [-10.046, 6.518, 7.402], [-2.771, 0.322, 7.454], [-12.476, 0.322, 7.454], [-6.142, 4.211, 7.765], [-15.847, 4.211, 7.765], [-2.663, 3.203, 8.635], [-12.368, 3.203, 8.635], [-6.057, 7.144, 8.937], [-15.762, 7.144, 8.937], [-8.469, 0.986, 8.927], [-18.174, 0.986, 8.927], [-3.936, 5.603, 9.116], [-13.64, 5.603, 9.116], [-8.627, 4.664, 9.195], [-18.332, 4.664, 9.195], [-3.975, 1.092, 9.443], [-13.679, 1.092, 9.443], [-0.358, 2.798, 9.576], [-10.063, 2.798, 9.576], [-3.194, 4.318, 9.734], [-12.899, 4.318, 9.734], [-7.126, 0.577, 9.789], [-16.83, 0.577, 9.789], [-0.274, 6.537, 9.946], [-9.979, 6.537, 9.946], [-6.35, 4.889, 10.086], [-16.055, 4.889, 10.086], [-1.666, 0.945, 10.34], [-11.371, 0.945, 10.34], [-6.379, 1.868, 10.385], [-16.083, 1.868, 10.385], [-1.83, 4.703, 10.556], [-11.535, 4.703, 10.556], [-4.241, 3.455, 10.637], [-13.946, 3.455, 10.637], [-7.688, 6.955, 10.896], [-17.392, 6.955, 10.896], [-4.133, 0.512, 11.827], [-13.823, 0.487, 11.851], [-7.558, 4.001, 12.096], [-17.251, 3.978, 12.123], [-0.252, 2.734, 12.128], [-9.957, 2.724, 12.174], [-5.465, 5.624, 12.341], [-15.146, 5.591, 12.361], [-0.405, 6.526, 12.38], [-10.136, 6.509, 12.397], [-5.434, 2.57, 12.65], [-15.143, 2.554, 12.666], [-1.834, 0.935, 12.737], [-11.539, 0.921, 12.776], [-4.666, 6.882, 12.935], [-14.378, 6.867, 12.963], [-8.596, 3.123, 13.0], [-18.32, 3.104, 12.996], [-1.73, 4.666, 13.107], [-11.46, 4.639, 13.155], [-7.842, 6.356, 13.258], [-17.559, 6.337, 13.263], [-3.126, 2.802, 13.519], [-12.872, 2.771, 13.574], [-7.818, 1.856, 13.618], [-17.606, 1.805, 13.624], [-3.304, 6.451, 13.733], [-13.028, 6.469, 13.813], [-5.646, 0.3, 13.907], [-15.427, 0.281, 13.863], [-9.148, 4.231, 14.094], [-18.885, 4.21, 14.081], [-5.556, 3.218, 14.947], [-15.336, 3.176, 14.984], [-8.96, 7.206, 15.257], [-18.782, 7.152, 15.39], [-1.78, 0.927, 15.255], [-11.398, 1.001, 15.36], [-6.825, 5.631, 15.464], [-16.651, 5.579, 15.453], [-1.871, 4.75, 15.538], [-11.6, 4.634, 15.575], [-6.856, 1.188, 15.969], [-16.671, 1.129, 15.947], [-3.223, 2.844, 15.927], [-13.04, 2.779, 16.013], [-6.052, 4.348, 16.022], [-15.88, 4.305, 16.04], [-0.47, 0.598, 16.167], [-10.032, 0.575, 16.154], [-3.322, 6.597, 16.242], [-12.933, 6.528, 16.35], [-9.307, 4.759, 16.411], [-19.071, 4.743, 16.414], [-4.588, 1.111, 16.813], [-14.479, 0.942, 16.753], [-9.239, 1.849, 16.79], [-19.221, 1.946, 16.757], [-4.653, 4.702, 16.803], [-14.527, 4.682, 16.883], [-7.074, 3.481, 16.953], [-16.973, 3.426, 16.903], [-1.11, 7.059, 17.338], [-10.583, 6.84, 17.15], [-6.477, 5.858, 19.051], [-6.467, 8.296, 19.071], [-8.536, 7.172, 19.063], [-10.751, 6.186, 18.992], [-6.588, 10.807, 18.89], [-8.726, 9.635, 18.829], [-10.87, 8.679, 19.082], [-12.929, 7.511, 19.115], [-15.087, 6.425, 19.052], [-8.634, 12.211, 19.128], [-10.792, 11.128, 19.048], [-12.889, 10.029, 19.081], [-14.953, 8.824, 18.702], [-17.178, 7.831, 19.032], [-19.344, 6.722, 18.975], [-12.851, 12.5, 19.096], [-14.953, 11.442, 18.917], [-17.145, 10.382, 18.846], [-19.327, 9.288, 18.837], [-21.511, 8.069, 18.95], [-4.304, 6.909, 19.096], [-17.253, 12.856, 19.064], [-19.42, 11.704, 19.122], [-21.562, 10.547, 19.006], [-4.299, 9.286, 18.744], [-21.554, 12.977, 19.062], [-4.332, 11.912, 18.822], [-5.006, 5.648, 20.969], [-5.021, 8.182, 20.994], [-7.174, 7.065, 21.005], [-9.342, 5.977, 21.014], [-5.027, 10.623, 20.838], [-7.205, 9.563, 20.929], [-9.347, 8.445, 20.962], [-11.497, 7.351, 21.015], [-13.661, 6.259, 21.009], [-7.151, 12.016, 20.989], [-9.322, 10.909, 20.965], [-11.49, 9.845, 21.023], [-13.676, 8.766, 20.98], [-15.802, 7.649, 20.963], [-17.984, 6.56, 20.966], [-11.473, 12.346, 20.992], [-13.655, 11.235, 21.002], [-15.776, 10.099, 20.847], [-17.961, 9.064, 20.908], [-20.109, 7.936, 20.956], [-22.267, 6.808, 20.989], [-15.797, 12.581, 20.975], [-17.943, 11.5, 20.969], [-20.121, 10.382, 20.971], [-22.29, 9.267, 20.887], [-20.127, 12.913, 21.023], [-22.302, 11.775, 20.941], [-3.595, 5.549, 22.945], [-3.595, 8.037, 22.945], [-5.751, 6.931, 22.945], [-7.908, 5.825, 22.945], [-3.595, 10.524, 22.945], [-5.751, 9.419, 22.945], [-7.908, 8.313, 22.945], [-10.064, 7.207, 22.945], [-12.221, 6.102, 22.945], [-5.751, 11.906, 22.945], [-7.908, 10.801, 22.945], [-10.064, 9.695, 22.945], [-12.221, 8.59, 22.945], [-14.378, 7.484, 22.945], [-16.534, 6.378, 22.945], [-10.064, 12.183, 22.945], [-12.221, 11.077, 22.945], [-14.378, 9.972, 22.945], [-16.534, 8.866, 22.945], [-18.691, 7.76, 22.945], [-20.847, 6.655, 22.945], [-14.378, 12.459, 22.945], [-16.534, 11.354, 22.945], [-18.691, 10.248, 22.945], [-20.847, 9.142, 22.945], [-18.691, 12.736, 22.945], [-20.847, 11.63, 22.945], [-6.47, 5.733, 24.946], [-6.47, 8.221, 24.946], [-8.627, 7.115, 24.946], [-10.783, 6.01, 24.946], [-6.47, 10.709, 24.946], [-8.627, 9.603, 24.946], [-10.783, 8.497, 24.946], [-12.94, 7.392, 24.946], [-15.096, 6.286, 24.946], [-8.627, 12.091, 24.946], [-10.783, 10.985, 24.946], [-12.94, 9.879, 24.946], [-15.096, 8.774, 24.946], [-17.253, 7.668, 24.946], [-19.41, 6.562, 24.946], [-12.94, 12.367, 24.946], [-15.096, 11.261, 24.946], [-17.253, 10.156, 24.946], [-19.41, 9.05, 24.946], [-21.566, 7.945, 24.946], [-4.313, 6.839, 24.946], [-17.253, 12.643, 24.946], [-19.41, 11.538, 24.946], [-21.566, 10.432, 24.946], [-4.313, 9.327, 24.946], [-21.566, 12.92, 24.946], [-4.313, 11.814, 24.946]]}, "run_times": ["search of a film's placings with PET-MAD (236 atoms): 444 s on 16 vCPUs (AMD EPYC).", "r²SCAN+rVV10 relaxation of a slab, 3 runs (108 to 236 atoms): 316 to 2,294 s each on 60 vCPUs (AMD EPYC, Intel Xeon).", "r²SCAN+rVV10 relaxation of a slab, 2 runs (128 atoms): 145 to 871 s each on 16 vCPUs (AMD EPYC).", "r²SCAN+rVV10 levels of a slab (236 atoms): 1,048 s on 60 vCPUs (Intel Xeon)."]}